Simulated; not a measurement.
{"formula": "UB2", "space_group": "P6/mmm", "property": "relaxed structure and ground state", "method": {"name": "r²SCAN-L", "program": "VASP 6.6.1", "in_general": "The crystal is relaxed with density functional theory in VASP, a plane-wave PAW code, using r²SCAN-L, a meta-GGA functional that takes the density's Laplacian in place of the orbitals' kinetic energy, with spin. DFT starts from a learned potential's guess (PET-MAD or PET-OMat) where that lies near the starting structure, and from the starting structure too where the guess goes far. A few collinear magnetic orders are tried wherever a moment survives, and the relaxation keeps the starting symmetry unless such an order lowers it. All this is at 0 K, for perfectly ordered crystals, without zero-point energy, spin–orbit coupling, a Hubbard U or long-range dispersion forces. VASP gives the energies, forces and stresses, and our own optimiser moves the atoms and the cell, with the stress corrected for the finite cutoff. With moments it converges badly in VASP at these settings. In our tests on 16 small magnets a tenth of its runs failed, and only four crystals had a result after four or more hours on 16 CPUs. Four elements that it doesn't take here converged in it to energies that seem too low by over 0.1 eV per atom, and a compound could do the same.", "caveats": ["Spin–orbit coupling, which is left out, splits the 5f bands of uranium, and DFT can miss strong correlation in them, so the real states at the Fermi level may be quite different.", "In our tests this functional took one or more elements, which it isn't run on, to energies that seem too low by over 0.1 eV per atom. A compound could do the same."]}, "notes": ["Uranium has no stable isotope, so this crystal is radioactive."], "structure": {"cell": {"a": 3.091, "c": 4.042}, "sites": [["U", "1a", 0, 0, 0], ["B", "2d", "1/3", "2/3", 0.5]], "relaxed_in": "r²SCAN-L", "starting_structure": "a measured one from the Crystallography Open Database", "before_relaxation": {"space_group": "P6/mmm", "cell": {"a": 3.13, "c": 3.989}, "sites": [["U", "1a", 0, 0, 0], ["B", "2d", "1/3", "2/3", 0.5]]}}, "values": {"volume_Å3_per_atom": 11.15, "density_g_per_cm3": 12.89, "formation_energy_eV_per_atom": -0.584, "band_gap_eV": 0.0, "magnetic_order": "none"}, "measured": ["Measured at an unlisted temperature: a = 3.130 Å and c = 3.989 Å (Toth et al., Monatshefte für Chemie - Chemical Monthly, 1961; COD 1510847). The relaxed volume is 1.2% smaller."], "notes_on_the_results": {"notes": ["Relaxed UB₂: space group P6/mmm, 3 atoms in the primitive cell, 11.15 Å³ per atom, 12.89 g/cm³", "Neighbours: U has 12 B at 2.70 Å and 6 U at 3.09 Å. B has 3 B at 1.78 Å and 6 U at 2.70 Å.", "Formation energy: −0.584 eV per atom, from α-U (space group Cmcm) and α-rhombohedral B (space group R-3m).", "Magnetism: no moments. No lower state came from starting with parallel spins.", "Band gap (r²SCAN-L): none, so it is a metal. The density of states at the Fermi level, averaged over about 0.1 eV, is 0.91 per eV per atom. Spin–orbit coupling, which is left out, splits the 5f bands of uranium, and DFT can miss strong correlation in them, so the real states at the Fermi level may be quite different."]}, "run_times": {"this_calculation": ["VASP, r²SCAN-L single point, 3 runs (3 atoms, light settings): from 33 s (800 k-points) to 54 s (180 k-points, spin-polarised) on 4 vCPUs, summing to 2.3 min.", "The learned potential PET-OMat, finite-difference Hessian to precondition DFT's relaxation, 2 runs (3 atoms): 8 to 9 s each on 4 vCPUs (AMD EPYC).", "VASP, r²SCAN-L relaxation (3 atoms, 800 k-points, 3 steps): 98 s on 4 vCPUs (AMD EPYC).", "VASP, r²SCAN-L relaxation (3 atoms, 3,757 k-points, 3 steps): 1.8 min on 16 vCPUs (AMD EPYC).", "VASP, r²SCAN-L single point with band energies (3 atoms, 1,690 k-points, bands at 255 k-points): 64 s on 4 vCPUs (Intel Xeon).", "Together these used 50 vCPU-minutes."]}}